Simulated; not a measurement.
{"formula": "KYSe2", "space_group": "R-3m", "property": "effective masses", "method": {"name": "r²SCAN+rVV10 without spin–orbit coupling or phonons, as the bare bands' conductivity masses, averaged over each edge's carriers at 300 K", "program": "The DFT code and BoltzTraP2 26.3.1", "known_error": "In our tests against HSE06 with spin–orbit coupling, r²SCAN's mean masses were 8% off for the electrons of 12 semiconductors and 13% off for the holes of nine, which were mostly too light."}, "notes": ["A carrier's mass is the harmonic mean over directions.", "The distance to the next band is the least at one k-point, among the states within 0.1 eV of the edge.", "Spin–orbit coupling splits a degenerate valence top, and can make the holes' density-of-states mass lighter.", "Coordinates of k are in the reciprocal axes of the conventional cell.", "The remaining notes are on the crystal's structure and ground state.", "The gap in r²SCAN+rVV10 is typically 20 to 30% too narrow, by our tests."], "structure": {"cell": {"a": 4.178, "c": 22.655}, "sites": [["K", "3a", 0, 0, 0], ["Y", "3b", 0, 0, 0.5], ["Se", "6c", 0, 0, 0.236]], "relaxed_in": "r²SCAN+rVV10", "starting_structure": "a calculated one, made by putting other elements into a structure from the Materials Project or the Crystallography Open Database and relaxing it with the learned potential PET-OMat"}, "values": {"electron_mass_mₑ": 0.54, "electron_masses_by_direction_mₑ": {"in the ab plane": 0.48, "along c": 0.74}, "electron_density_of_states_mass_mₑ": 1.4, "effective_density_of_conduction_states_at_300_K_per_cm3": 4.2e+19, "conduction_bottom_at": "zone-boundary point k = (0, 0.5, 1)", "distance_to_the_next_conduction_band_eV": 2.21, "hole_mass_mₑ": 0.72, "hole_masses_by_direction_mₑ": {"in the ab plane": 0.52, "along c": 3.0}, "hole_density_of_states_mass_mₑ": 1.4, "effective_density_of_valence_states_at_300_K_per_cm3": 4.1e+19, "valence_top_at": "Γ", "distance_to_the_next_valence_band_eV": 0.0}, "ground_state": {"method": "r²SCAN+rVV10", "program": "dft", "energy_above_hull_meV_per_atom": 0, "magnetic_order": "none"}, "notes_on_the_results": {"notes": ["Two bands meet at the valence top, to within 5 meV."]}, "run_times": {"this_property": ["r²SCAN+rVV10 single point with band energies, 6 runs (4 atoms, 100 k-points): from 5 s (bands at 58 k-points) to 18 s (bands at 320 k-points) on 4 vCPUs (Intel Xeon), summing to 60 s.", "BoltzTraP2, band interpolation and Boltzmann transport (4 atoms, 4 bands, 651 irreducible k-points): 35 s on 4 vCPUs (AMD EPYC).", "Together these used 6.3 vCPU-minutes."]}}